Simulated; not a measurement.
{"formula": "Sc4Ag2ZnGa", "space_group": "R-3m", "property": "orbital make-up of the electronic states", "method": {"name": "r²SCAN, with Löwdin's projections of the states", "program": "our DFT code", "known_error": "In our tests on 61 crystals, our DFT code and VASP agreed within 0.05 eV on a centre and 1 point on a share nine times in ten, but another choice of orbitals often changes a share by 10 to 60% of itself, and typically moves a centre by 0.1 eV, or by 0.3 for an early metal's d and 0.7 for a metal's p."}, "notes": ["Our DFT code projects the states on free atoms' orbitals, made orthogonal by Löwdin's method, and our own script averages over energy, so counts and shares are approximate.", "A shell's centre is the mean energy of the middle 80% of its filled states, over all its element's atoms, and its marks are the means around their 10% and 90% points. Its count includes its share of the bonds, so a formally empty shell has one too.", "In our tests against measurement (in arXiv:1505.05245 and arXiv:2007.11150), r²SCAN put the d states of Zn and Cd 1.6 to 3.2 eV too high.", "Energies are from the Fermi level, and states are counted down to −12 eV, or −17 for Sc 3d, Zn 3d, Ga 4s and Ga 4p. A shell may have gaps between its marks, so its centre is a mean and needn't be a level. Weight in a distant band can pull a mark far out, and the centre too.", "Densities of states are of both spins, and are converged to about 5%, except beside narrow peaks and in dips. Those at the Fermi level are averaged over about 0.1 eV, so beside a steep edge they take in its tail.", "The rest of the states lies in shells that aren't named, such as most elements' outer s, or in no orbital, as between the atoms. Most metals' empty p shells aren't projected on, so their neighbours' counts and shares take in part of that weight.", "The d shell of Sc is wide enough to take in part of the neighbours' states, so its weight in the filled states and at the Fermi level can be too high."], "structure": {"cell": {"a": 4.781, "c": 23.471}, "sites": [["Sc", "6c", 0, 0, 0.125], ["Sc", "6c", 0, 0, 0.3751], ["Ag", "6c", 0, 0, 0.2523], ["Zn", "3a", 0, 0, 0], ["Ga", "3b", 0, 0, 0.5]], "relaxed_in": "r²SCAN", "starting_structure": "a calculated one from the Alexandria database"}, "values": {"filled_shells": {"Sc 3d": {"electrons_per_atom": 1.9, "centre_eV": -1.72, "lower_mark_eV": -5.2, "upper_mark_eV": -0.2}, "Ag 4d": {"electrons_per_atom": 9.7, "centre_eV": -5.38, "lower_mark_eV": -5.6, "upper_mark_eV": -4.8}, "Zn 3d": {"electrons_per_atom": 9.9, "centre_eV": -7.14, "lower_mark_eV": -7.2, "upper_mark_eV": -7.1}, "Ga 4s": {"electrons_per_atom": 1.3, "centre_eV": -6.45, "lower_mark_eV": -7.7, "upper_mark_eV": -3.3}, "Ga 4p": {"electrons_per_atom": 3.0, "centre_eV": -2.11, "lower_mark_eV": -4.8, "upper_mark_eV": -0.6}}, "states_at_the_fermi_level_per_eV_per_atom": 0.64, "mean_states_per_eV_per_atom_in_ranges_from_the_fermi_level": {"−1.5 to 0 eV": 0.63, "−0.3 to 0 eV": 0.69, "0 to 0.3 eV": 0.69, "0 to 1.5 eV": 0.94}, "shares_at_the_fermi_level_percent": {"Sc 3d": 69, "Ga 4p": 8, "Ag 4d": 4, "the rest": 18}, "states_at_the_fermi_level_per_eV_per_atom_of_its_element": {"Sc 3d": 0.89, "Ag 4d": 0.091, "Zn 3d": 0.012, "Ga 4s": 0.013, "Ga 4p": 0.43}}, "ground_state": {"method": "r²SCAN", "program": "our DFT code", "energy_above_hull_meV_per_atom": 18, "magnetic_order": "none"}, "notes_on_the_results": {"notes": ["Within 1.5 eV of the Fermi level the density of states, per eV and atom and averaged over about 0.1 eV, is highest (1.63) at +0.40 eV. It stays above half of that from +0.23 to +0.53 eV. Within 1.5 eV of the Fermi level it is lowest (0.28) at +0.70 eV."]}, "run_times": {"this_property": ["Our DFT code, r²SCAN single point with density of states (8 atoms, 9×9×9 k-mesh, 16×16×16 k-mesh for the density of states): 29 s on 16 vCPUs (AMD EPYC)."]}}